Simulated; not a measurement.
{"material": "amorphous Hf₀.₇Ge₀.₃O₂ on GaN", "family": "amorphous insulators on GaN and silicon carbide", "design": {"channel": "GaN", "host": "Hf", "guest": "Ge", "share": 0.3, "nitrogen": 0}, "what": "one cell of amorphous Hf₀.₇Ge₀.₃O₂", "formula": "Hf24Ge10O68", "method": "Quenched from the melt with the learned potential PET-MAD, which also gave the vibrations, and relaxed with its cell in r²SCAN (our DFT code). The gap with vibrations is from one snapshot, so its difference from the gap at rest is noisy. A gap is at Γ. It passes over one filled level for every 20 anions, and up to as many empty ones that are spread over fewer than ten atoms. The optical permittivity is from r²SCAN in VASP.", "check_against_measurements": {"summary": "Barriers for holes were compared with 18 photoemission values from three groups, mostly of simple oxides on GaN. A change of insulator within one group's values was 0.63 eV off, against 1.03 eV for predicting no change, but among the metal oxides alone it was hardly better than predicting no change. Barriers for electrons failed the same check (1.6 eV off, no better than no change), and oxynitrides, the interface's own dipole and the other properties are unchecked.", "properties": {"barrier for holes": {"bar": "missed, with an error in a change of 0.63 eV, where 0.5 was allowed and predicting no change gives 1.03", "least_change_taken_as_resolved": "0.65 eV"}}, "failed": {"barrier for electrons": "an error in a change of 1.63 eV, against a bar of 0.50 and 1.60 for predicting no change"}}, "known_limit": "Against 12 measured cases on GaN and SiC, ten of this method's conduction edges were within about 0.8 eV, as often high as low. MgO's was about 3 eV too low, and that of an oxide of Al and Ti 1.5 eV too high. So a change in the barrier for electrons between insulators was no better than predicting none.", "caveats": ["By our own rule, a cell is partly crystallised if its cations' strongest Bragg peak is over half a perfect crystal's. Glassy ones have 0.15 to 0.4 of it, and some lie between.", "The hybrid's gaps of these glasses can miss those of real films by about 2 eV either way. Silica's is 9.9 eV against a measured 8.9 (Afanas'ev and Stesmans, 2000), and MgO's barriers on GaN are 2.3 eV for holes and 0.1 for electrons, against a measured 1.2 and 2.8 (Supardan and colleagues, 2019)."], "quench_ps": 13.8, "partly_crystallised": false, "density_g_cm3": 7.319, "optical_permittivity_zz": 3.675, "gap_ev": {"r2scan": 4.156, "hse06": 5.251, "dielectric_dependent_pbe0": 6.221, "dielectric_dependent_pbe0_with_vibrations": 6.041}, "cations": {"Ge": {"anions_around": 4.3, "median_bond_angstrom": 1.775}, "Hf": {"anions_around": 6.125, "median_bond_angstrom": 2.101}}, "largest_force_left_ev_angstrom": 0.016, "structure_from_learned_potential": {"lattice_angstrom": [[11.172, 0.0, 0.0], [0.0, 11.172, 0.0], [0.0, 0.0, 11.172]], "sites_fractional": [["O", 0.9191, 0.3573, 0.5568], ["O", 0.0881, 0.2952, 0.3264], ["O", 0.401, 0.1727, 0.3205], ["O", 0.5554, 0.6059, 0.9784], ["Hf", 0.699, 0.2935, 0.1981], ["Hf", 0.008, 0.4155, 0.7235], ["O", 0.8696, 0.0746, 0.8477], ["Hf", 0.2408, 0.2904, 0.8151], ["O", 0.6107, 0.0795, 0.8527], ["O", 0.0613, 0.2359, 0.7401], ["Ge", 0.998, 0.1737, 0.8756], ["O", 0.0026, 0.1248, 0.0519], ["Hf", 0.7565, 0.6075, 0.1689], ["O", 0.6639, 0.625, 0.7619], ["O", 0.2939, 0.5263, 0.4754], ["Ge", 0.0094, 0.4009, 0.2368], ["Hf", 0.1743, 0.0324, 0.0609], ["Hf", 0.4043, 0.6781, 0.4975], ["O", 0.8308, 0.0359, 0.2518], ["Hf", 0.545, 0.1111, 0.4066], ["O", 0.4624, 0.8206, 0.6051], ["Hf", 0.3105, 0.9315, 0.6037], ["O", 0.523, 0.2723, 0.1144], ["Ge", 0.6294, 0.5643, 0.6219], ["O", 0.0654, 0.9073, 0.1509], ["O", 0.0201, 0.7857, 0.3812], ["O", 0.4732, 0.5286, 0.6163], ["O", 0.9181, 0.6861, 0.1497], ["O", 0.5829, 0.0608, 0.2185], ["O", 0.8575, 0.6877, 0.5629], ["O", 0.6177, 0.3607, 0.911], ["O", 0.2269, 0.7908, 0.6848], ["O", 0.3237, 0.6378, 0.9222], ["Ge", 0.475, 0.9741, 0.8884], ["O", 0.9003, 0.3036, 0.8806], ["O", 0.7787, 0.8667, 0.4266], ["O", 0.7566, 0.1769, 0.0605], ["O", 0.3802, 0.0415, 0.9976], ["O", 0.097, 0.4476, 0.1213], ["O", 0.1143, 0.0332, 0.3989], ["Hf", 0.2143, 0.7692, 0.8537], ["Hf", 0.7781, 0.2408, 0.539], ["Ge", 0.0412, 0.0422, 0.5449], ["Ge", 0.3678, 0.6637, 0.2058], ["O", 0.1333, 0.9054, 0.9333], ["O", 0.2866, 0.825, 0.4501], ["O", 0.36, 0.5249, 0.1298], ["Hf", 0.7544, 0.9252, 0.8639], ["O", 0.0959, 0.6662, 0.9543], ["Hf", 0.5304, 0.1442, 0.6737], ["Hf", 0.2078, 0.5142, 0.0038], ["O", 0.9784, 0.9065, 0.5941], ["O", 0.2668, 0.9917, 0.2222], ["O", 0.7924, 0.5565, 0.3341], ["O", 0.6995, 0.2415, 0.7015], ["O", 0.2674, 0.2874, 0.4591], ["O", 0.4551, 0.6601, 0.333], ["O", 0.4032, 0.2692, 0.7279], ["Hf", 0.3845, 0.3709, 0.574], ["Ge", 0.8668, 0.0675, 0.1062], ["O", 0.5237, 0.2678, 0.5287], ["O", 0.1294, 0.4312, 0.8636], ["O", 0.5889, 0.8678, 0.9371], ["Ge", 0.7924, 0.613, 0.8565], ["O", 0.3856, 0.8358, 0.8777], ["O", 0.2463, 0.1931, 0.1461], ["O", 0.8393, 0.9278, 0.0379], ["O", 0.8868, 0.5297, 0.7682], ["Ge", 0.463, 0.7277, 0.9685], ["Hf", 0.1638, 0.8564, 0.3076], ["O", 0.424, 0.0623, 0.5359], ["O", 0.6071, 0.6808, 0.5159], ["O", 0.337, 0.3819, 0.9469], ["O", 0.6352, 0.4566, 0.1634], ["O", 0.8673, 0.3518, 0.2014], ["O", 0.2202, 0.7071, 0.2278], ["Hf", 0.6335, 0.8597, 0.5511], ["O", 0.8485, 0.7642, 0.8853], ["O", 0.0504, 0.5306, 0.5874], ["Hf", 0.9812, 0.7899, 0.0338], ["O", 0.4144, 0.0195, 0.7502], ["Hf", 0.4278, 0.1309, 0.1476], ["O", 0.6925, 0.2368, 0.3693], ["O", 0.9135, 0.1295, 0.5324], ["O", 0.0199, 0.5038, 0.3586], ["O", 0.6568, 0.0721, 0.5533], ["O", 0.4259, 0.7772, 0.1127], ["Hf", 0.8769, 0.5306, 0.4846], ["Hf", 0.7322, 0.2363, 0.8786], ["Hf", 0.5036, 0.4374, 0.0239], ["Hf", 0.2189, 0.168, 0.3255], ["O", 0.7184, 0.886, 0.7012], ["Ge", 0.9146, 0.8111, 0.4895], ["O", 0.6766, 0.763, 0.186], ["O", 0.5649, 0.9257, 0.3926], ["O", 0.1605, 0.1549, 0.9129], ["O", 0.7196, 0.455, 0.5585], ["O", 0.7866, 0.5519, 0.9962], ["Hf", 0.1451, 0.4296, 0.4739], ["O", 0.2137, 0.3823, 0.6553], ["Hf", 0.695, 0.9133, 0.2672], ["O", 0.1734, 0.0489, 0.6266]]}, "structure_after_r2scan": {"lattice_angstrom": [[10.941, -0.159, -0.222], [-0.159, 10.935, -0.015], [-0.222, -0.015, 11.571]], "sites_fractional": [["O", 0.929, 0.3628, 0.5381], ["O", 0.0919, 0.2957, 0.3124], ["O", 0.4055, 0.1829, 0.3209], ["O", 0.5669, 0.6116, 0.0143], ["Hf", 0.6921, 0.269, 0.2042], ["Hf", 0.0231, 0.4344, 0.6996], ["O", 0.8655, 0.0759, 0.8483], ["Hf", 0.2365, 0.2884, 0.8061], ["O", 0.6092, 0.0784, 0.8498], ["O", 0.0406, 0.2487, 0.7423], ["Ge", 0.9912, 0.1836, 0.877], ["O", 0.0041, 0.1258, 0.0568], ["Hf", 0.7422, 0.6083, 0.1532], ["O", 0.6671, 0.609, 0.7626], ["O", 0.2953, 0.5239, 0.4695], ["Ge", 0.0059, 0.3972, 0.2236], ["Hf", 0.1686, 0.0338, 0.0602], ["Hf", 0.4078, 0.6792, 0.49], ["O", 0.8363, 0.0371, 0.2462], ["Hf", 0.5415, 0.1164, 0.4172], ["O", 0.4616, 0.8243, 0.6043], ["Hf", 0.3041, 0.9296, 0.6073], ["O", 0.5142, 0.2614, 0.1113], ["Ge", 0.6376, 0.5667, 0.6184], ["O", 0.0673, 0.905, 0.1513], ["O", 0.009, 0.7868, 0.3734], ["O", 0.4771, 0.5309, 0.6107], ["O", 0.9135, 0.6771, 0.1431], ["O", 0.5917, 0.0743, 0.233], ["O", 0.8585, 0.6857, 0.5521], ["O", 0.6024, 0.3579, 0.9104], ["O", 0.2196, 0.7963, 0.696], ["O", 0.3329, 0.631, 0.9265], ["Ge", 0.473, 0.9777, 0.8898], ["O", 0.8976, 0.3055, 0.9116], ["O", 0.7816, 0.8816, 0.4383], ["O", 0.7449, 0.1632, 0.0581], ["O", 0.3824, 0.0416, 0.9984], ["O", 0.0876, 0.4379, 0.1071], ["O", 0.1204, 0.0346, 0.4053], ["Hf", 0.2143, 0.7643, 0.8582], ["Hf", 0.7774, 0.2467, 0.5479], ["Ge", 0.0485, 0.0538, 0.5462], ["Ge", 0.3649, 0.6633, 0.2053], ["O", 0.1351, 0.8995, 0.9383], ["O", 0.2794, 0.8206, 0.4555], ["O", 0.3559, 0.5209, 0.1311], ["Hf", 0.7563, 0.921, 0.8667], ["O", 0.0999, 0.6587, 0.9604], ["Hf", 0.5283, 0.1478, 0.6789], ["Hf", 0.207, 0.5052, 0.0004], ["O", 0.9993, 0.9064, 0.5894], ["O", 0.272, 0.9914, 0.228], ["O", 0.7811, 0.563, 0.318], ["O", 0.7057, 0.2485, 0.71], ["O", 0.2627, 0.2832, 0.4581], ["O", 0.456, 0.6634, 0.3308], ["O", 0.3999, 0.2731, 0.7243], ["Hf", 0.3817, 0.3713, 0.5728], ["Ge", 0.866, 0.0644, 0.1038], ["O", 0.5275, 0.2729, 0.5371], ["O", 0.1409, 0.4424, 0.8448], ["O", 0.5906, 0.8689, 0.9451], ["Ge", 0.801, 0.6021, 0.8557], ["O", 0.3865, 0.834, 0.8834], ["O", 0.2482, 0.1903, 0.1449], ["O", 0.8482, 0.9233, 0.0316], ["O", 0.9022, 0.5337, 0.7668], ["Ge", 0.4696, 0.7308, 0.9806], ["Hf", 0.1617, 0.8549, 0.3096], ["O", 0.4208, 0.0648, 0.5417], ["O", 0.6116, 0.687, 0.5181], ["O", 0.3317, 0.3694, 0.9469], ["O", 0.6394, 0.439, 0.1609], ["O", 0.8626, 0.3316, 0.2034], ["O", 0.2169, 0.7045, 0.2341], ["Hf", 0.6355, 0.8714, 0.5575], ["O", 0.8527, 0.7587, 0.8868], ["O", 0.0562, 0.5458, 0.5639], ["Hf", 0.984, 0.782, 0.035], ["O", 0.4083, 0.0192, 0.7525], ["Hf", 0.4243, 0.1152, 0.156], ["O", 0.6947, 0.237, 0.3818], ["O", 0.9128, 0.13, 0.5344], ["O", 0.0169, 0.5032, 0.3418], ["O", 0.6565, 0.074, 0.5652], ["O", 0.4171, 0.7818, 0.1142], ["Hf", 0.8737, 0.5352, 0.4605], ["Hf", 0.728, 0.2416, 0.886], ["Hf", 0.5011, 0.4279, 0.0284], ["Hf", 0.2209, 0.1686, 0.3218], ["O", 0.7212, 0.8775, 0.7077], ["Ge", 0.9199, 0.8147, 0.4889], ["O", 0.6801, 0.7745, 0.1887], ["O", 0.5602, 0.9298, 0.397], ["O", 0.1526, 0.1559, 0.9084], ["O", 0.7257, 0.4576, 0.5526], ["O", 0.7885, 0.539, 0.989], ["Hf", 0.1386, 0.4266, 0.4606], ["O", 0.2062, 0.3818, 0.6447], ["Hf", 0.6967, 0.9178, 0.2816], ["O", 0.1819, 0.0707, 0.6319]]}, "run_times": ["r²SCAN and HSE06 on the channel's crystal in our DFT code (4 atoms): 11 s on 16 vCPUs (Intel Xeon).", "melt, quench and vibrations of the glass with PET-MAD, 6 runs (102 atoms): 838 to 933 s each on 4 vCPUs (Intel Xeon).", "r²SCAN relaxation of the glass in our DFT code, 6 runs (102 atoms): 213 to 309 s each on 16 vCPUs (AMD EPYC).", "levels of the glass in our DFT code, once with HSE06 and twice with dielectric-dependent PBE0, 6 runs (102 atoms): 456 to 827 s each on 16 vCPUs (AMD EPYC, Intel Xeon).", "melt and quench of the insulator on the channel with PET-MAD, 10 runs (288 atoms): 649 to 4,787 s each on 16 vCPUs (AMD EPYC, Intel Xeon).", "r²SCAN relaxation of the stack in our DFT code, 10 runs (378 atoms): 371 to 829 s each on 16 vCPUs (AMD EPYC, Intel Xeon)."]}